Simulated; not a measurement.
{"series": "Guests put into the same voids of amorphous Hf₄₁Si₁₁N₄₈, in which only the guest changes", "guest": "Rh", "host": "amorphous Hf₄₁Si₁₁N₄₈", "what": "One extra Rh atom, put in turn into each cell's roomiest void and the roomiest that lies 4.5 Å or more from that, and the lowest way that was found out of the place in which it comes to rest. That can be the site of a host atom, which it has pushed away. These are single hops, often uphill or with neighbours moving too, and not a path across the film.", "method": "Plane-wave PAW DFT in our DFT code, in neutral cells at the host's own lattice, with a Gaussian smearing of 0.1 eV and no vibrational terms. r²SCAN relaxed the atoms to about 0.025 eV/Å, and ran climbing-image elastic bands to 0.06, at the one k-point (¼, ¼, ¼) and without the program's default test that a top has only one unstable direction. Its energies are single points with a search for lower electronic states, on a shifted 2×2×2 mesh, with a smooth cutoff centred on 510 eV, and are extrapolated to no smearing. PBEsol and RPBE have the same structures, scaled to the host's volume in that functional, with no relaxation or search of their own, so a very low barrier can come out negative. They start from r²SCAN's state, or for a foreign guest from V to Ni afresh, with a moment on it.", "search": "The learned potential PET-MAD-S 1.6 let the guest fall, up to six times, to any lower state that it found within 2 Å or behind a barrier under 0.3 eV. It then pulled it in up to 16 directions until it rested in a well 2 Å or more away, and relaxed up to six of those paths. r²SCAN ran up to four of the lowest. From r²SCAN's start, another learned potential then made bands to up to 32 points around the guest, and r²SCAN ran up to three of the lowest. Where r²SCAN met a lower start, both searches proposed again from there, for up to six rounds in all. r²SCAN's lowest band from the last start that moves the guest 1.8 Å or more is given, with any that ends in a well preferred. In 2 of the voids a like guest's result pointed to a much lower path or site, so its path, or its whole structure with this guest in its place, was tried too, with more rounds from any lower start. ", "definitions": "The solution energy is the cell's with the guest, less the host's and that of an atom of the guest's element. Where the host relaxed to a lower state once the guest was taken out, that state is the reference (host_settled_by_eV). The barrier is the path's top over its start, and the top over the element is the sum of those two. Any settling of the glass along the path counts in its top and end. An element's reference is its crystal, relaxed in each functional: face-centred cubic Rh. A rate is (kT/h) exp(−barrier/kT), with that prefactor assumed, for a guest that is already at the start. It ignores the hop back, and so is no rate of diffusion. Neighbours lie within 0.45 Å of the sum of the two covalent radii. Charges and volumes are Bader's, and are null where the program warned of unstable basins at or beside the guest, and for Be, whose charges proved erratic. Moments are Hirshfeld's, and in a host that is otherwise no magnet a small one on the cell alone may be an artefact. atoms_near lists those within 3.6 Å of the guest, by their x, y and z from it in Å. band is at the one k-point, and gives each image's distance of the guest from its start in Å, and its energy in eV. Of the other bands, an unfinished one was usually stopped as too high, so its top is no saddle, and one to no well ends under 0.05 eV below its top. band's_warnings are the program's own codes. estimated_change_at_a_relaxed_volume_eV comes from the pressures and the bulk modulus, and isn't included in any value.", "lab_check": "This missed its check. It rests on three loose measurements of Cu's activation energy, with a mark of 25% on average. The last probably includes the energy of solution, and our mean top over the element is 58% under it. We found no value that we could use for amorphous Ta–N, Ta–Si–N, Ti–Si–N, W–N or a carbide. In 32 scored cases in metallic glasses the same barrier was on average 53% off, and too low in all. So these single hops' barriers and rates shouldn't be taken for those of long-range diffusion. No solution energy was checked.", "known_errors": "Sites differ, so in nitrides and carbides a case's mean solution energy has a standard error of about 0.24 eV (34% of its typical size), and its mean barrier one of 0.23 eV (18%). In other hosts those are 0.16 eV (26%) and 0.18 eV (16%). A missed path leaves a barrier too high, and a missed site leaves a solution energy too high and usually its barrier too low. A settling of the glass that no run exposed counts as binding, and leaves a solution energy too low. The later rounds of the search lowered the first round's top by over 0.1 eV in 161 of 791 voids. In 5% of hops the motion across the top is chiefly the host's, so the barrier of the guest's own step may differ. In 15 cases, a search twice as hard from another seed moved 90 solution energies by a mean of 0.24 eV (31% of their mean size): 22 down and 14 up by over 0.1 eV, and at worst by 2.0. It moved 88 barriers by a mean of 0.29 eV (22% of their mean size): 22 down and 24 up by over 0.1 eV, and at worst by 2.5. It moved those 15 cases' mean barriers by a mean of 0.16 eV (12% of their mean size). Going from the one k-point to the mesh moved 1309 barriers of voids and vacancies by a mean of 0.05 eV (5% of their mean size), and a 3×3×3 mesh then moved 16 voids' barriers by a mean of 0.02 eV (1% of their mean size). VASP's r²SCAN, on the same structures, differed from 23 barriers by a mean of 0.005 eV (0.5% of their mean size). The test of a top's order left 13 voids' barriers unchanged, 12 of them in metallic glasses. Three more, in trial cells of nitrides, gave no comparison, as the repeat found a lower start. No larger cell was tried.", "the_host": {"cells": "3 periodic cells with no surface, chosen from four or five for a low energy and no strong Bragg peak, though so small a cell can be partly ordered or demixed. Learned potentials quenched them from the melt (NEP89, under 1 GPa, at about 600 K/ps; PET-MAD-S 1.6 at about 300 K/ps), with springs to keep hot anions from pairing. The learned PET-MAD-S 1.6 annealed each briefly and kept whichever of 430 or more local disturbances, swaps of unlike atoms among them, lowered it, and r²SCAN relaxed it to about zero stress. Such a glass can still settle further, and a deposited film can be more porous, less pure or crystalline.", "atoms_in_a_cell": {"Hf": 46, "N": 54, "Si": 12}, "in_r²SCAN_without_spin": {"density_g_cm3": 9.89, "one_cell's_rough_bulk_modulus_GPa": 170, "states_at_the_Fermi_level_per_eV_and_atom": 0.15, "mean_Bader_charges_e": {"Hf": 2.19, "N": -1.85, "Si": -0.09}}}, "over_the_voids": {"solution_energy_eV": {"count": 6, "r²SCAN's_range": [-1.91], "r²SCAN's_standard_error": 0.41, "methods'_agreement_beyond_0.05_eV": {"on_each_member's_sign": {"agree": 5, "disagree": 1}, "on_each_pair's_order": {"agree": 14, "disagree": 0, "too_close_to_tell": 1}}}, "barrier_eV": {"count": 6, "r²SCAN's_range": [3.12], "r²SCAN's_standard_error": 0.39, "methods'_agreement_beyond_0.05_eV": {"on_each_member's_sign": {"agree": 6, "disagree": 0}, "on_each_pair's_order": {"agree": 14, "disagree": 0, "too_close_to_tell": 1}}}, "top_over_the_element_eV": {"count": 6, "r²SCAN's_range": [-0.54, 1.78], "r²SCAN's_standard_error": 0.33, "methods'_agreement_beyond_0.05_eV": {"on_each_member's_sign": {"agree": 6, "disagree": 0}, "on_each_pair's_order": {"agree": 14, "disagree": 1}}}}, "voids": [{"cell": 1, "took_the_site_of_a_host_atom": "Si", "solution_energy_eV": {"r²SCAN": -1.77, "PBEsol": -1.73, "RPBE": -1.49}, "barrier_eV": {"r²SCAN": 1.23, "PBEsol": 1.29, "RPBE": 1.15}, "top_over_the_element_eV": {"r²SCAN": -0.54, "PBEsol": -0.43, "RPBE": -0.34}, "end_over_start_eV": {"RPBE": 0.97}, "log10_of_the_hop's_rate_per_s": {"100 °C": {"r²SCAN": -3.7, "PBEsol": -4.6, "RPBE": -2.7, "spread": 1.9}, "400 °C": {"r²SCAN": 3.9, "PBEsol": 3.5, "RPBE": 4.5, "spread": 1.0}}, "in_r²SCAN": {"start's_distance_from_the_void_Å": 2.2, "at_the_start": {"neighbours": {"Hf": {"count": 5, "shortest_Å": 2.9, "mean_Å": 3.06}, "N": {"count": 1, "shortest_Å": 2.16, "mean_Å": 2.16}, "Si": {"count": 3, "shortest_Å": 2.29, "mean_Å": 2.32}}, "charge_e": -1.19, "volume_Å³": 23.1, "moment_μB": 0.0}, "host_atoms_displaced_over_1_Å_at_the_start": {"Hf": 2, "Si": 3}, "rise_in_the_cell's_pressure_on_insertion_GPa": 0.11, "estimated_change_at_a_relaxed_volume_eV": {"solution_energy": 0.0, "barrier": 0.0}, "at_the_top": {"neighbours": {"Hf": {"count": 4, "shortest_Å": 2.86, "mean_Å": 3.01}, "Si": {"count": 5, "shortest_Å": 2.28, "mean_Å": 2.52}}, "charge_e": -1.43, "volume_Å³": 22.0, "moment_μB": 0.0}, "moving_most_across_the_top": "the guest", "at_the_end": {"neighbours": {"Hf": {"count": 5, "shortest_Å": 2.64, "mean_Å": 3.05}, "N": {"count": 1, "shortest_Å": 2.29, "mean_Å": 2.29}, "Si": {"count": 4, "shortest_Å": 2.35, "mean_Å": 2.44}}, "charge_e": -1.07, "volume_Å³": 20.0, "moment_μB": 0.0}, "jump_Å": 2.63, "neighbours_left_behind": 5, "other_atoms_that_moved_over_1_Å": ["Si 1.2"], "band": [[0.0, 0.0], [0.1, 0.22], [0.2, 0.55], [1.0, 1.27], [1.8, 1.17], [2.2, 0.93], [2.5, 1.17], [2.5, 0.93], [2.5, 0.22], [2.5, 0.7], [2.6, 1.04]], "band's_warnings": ["neb_end_point"], "other_bands'_tops_eV": ["1.49", "1.77", "1.74 (unfinished)", "2.04 (unfinished)", "2.21 (unfinished)"], "moved_with_spin": false, "rise_in_the_cell's_pressure_from_start_to_top_GPa": 0.18}}, {"cell": 1, "took_the_site_of_a_host_atom": "Si", "solution_energy_eV": {"r²SCAN": -1.91, "PBEsol": -1.77, "RPBE": -1.69}, "barrier_eV": {"r²SCAN": 2.09, "PBEsol": 1.88, "RPBE": 1.93}, "top_over_the_element_eV": {"PBEsol": 0.11, "RPBE": 0.25}, "end_over_start_eV": {"PBEsol": 1.0, "RPBE": 0.88}, "log10_of_the_hop's_rate_per_s": {"100 °C": {"r²SCAN": -15.4, "PBEsol": -12.5, "RPBE": -13.2, "spread": 2.9}, "400 °C": {"r²SCAN": -2.5, "PBEsol": -0.9, "RPBE": -1.3, "spread": 1.6}}, "in_r²SCAN": {"start's_distance_from_the_void_Å": 2.6, "at_the_start": {"neighbours": {"Hf": {"count": 6, "shortest_Å": 2.73, "mean_Å": 3.02}, "Si": {"count": 3, "shortest_Å": 2.3, "mean_Å": 2.38}}, "charge_e": -1.84, "volume_Å³": 24.8, "moment_μB": 0.0}, "host_atoms_displaced_over_1_Å_at_the_start": {"Si": 2}, "rise_in_the_cell's_pressure_on_insertion_GPa": 0.45, "estimated_change_at_a_relaxed_volume_eV": {"solution_energy": -0.01, "barrier": -0.02}, "at_the_top": {"neighbours": {"Hf": {"count": 4, "shortest_Å": 2.75, "mean_Å": 2.94}, "N": {"count": 1, "shortest_Å": 2.28, "mean_Å": 2.28}, "Si": {"count": 3, "shortest_Å": 2.27, "mean_Å": 2.39}}, "charge_e": -1.24, "volume_Å³": 21.9, "moment_μB": 0.0}, "moving_most_across_the_top": "the guest", "at_the_end": {"neighbours": {"Hf": {"count": 6, "shortest_Å": 2.67, "mean_Å": 2.97}, "Si": {"count": 3, "shortest_Å": 2.27, "mean_Å": 2.38}}, "charge_e": -1.79, "volume_Å³": 22.9, "moment_μB": 0.0}, "jump_Å": 2.17, "neighbours_left_behind": 4, "other_atoms_that_moved_over_1_Å": ["Si 2.2", "Si 1.6"], "band": [[0.0, 0.0], [0.4, 0.53], [0.7, 1.23], [1.0, 1.59], [1.4, 1.94], [1.6, 2.1], [1.8, 1.93], [2.1, 1.08], [2.2, 0.83]], "other_bands'_tops_eV": ["2.10", "2.30", "2.30 (unfinished)", "2.71 (unfinished)", "2.92 (unfinished)", "3.11 (unfinished)"], "moved_with_spin": false, "rise_in_the_cell's_pressure_from_start_to_top_GPa": 0.5}}, {"cell": 2, "solution_energy_eV": {"RPBE": 0.05}, "barrier_eV": {"PBEsol": 1.47, "RPBE": 1.25}, "top_over_the_element_eV": {"PBEsol": 1.27}, "end_over_start_eV": {"PBEsol": 1.19}, "log10_of_the_hop's_rate_per_s": {"100 °C": {"r²SCAN": -4.8, "PBEsol": -7.0, "RPBE": -4.0, "spread": 3.0}, "400 °C": {"r²SCAN": 3.3, "PBEsol": 2.1, "RPBE": 3.8, "spread": 1.7}}, "in_r²SCAN": {"start's_distance_from_the_void_Å": 0.9, "at_the_start": {"neighbours": {"Hf": {"count": 7, "shortest_Å": 2.56, "mean_Å": 3.05}, "N": {"count": 3, "shortest_Å": 2.18, "mean_Å": 2.21}}, "charge_e": -0.41, "volume_Å³": 21.6, "moment_μB": 0.0}, "host_atoms_displaced_over_1_Å_at_the_start": {}, "rise_in_the_cell's_pressure_on_insertion_GPa": 0.43, "estimated_change_at_a_relaxed_volume_eV": {"solution_energy": -0.01, "barrier": -0.02}, "at_the_top": {"neighbours": {"Hf": {"count": 6, "shortest_Å": 2.47, "mean_Å": 2.82}, "N": {"count": 3, "shortest_Å": 2.27, "mean_Å": 2.37}}, "charge_e": -0.54, "volume_Å³": 21.3, "moment_μB": 0.0, "atoms_near": "N -1.99 -0.68 0.86; N 1.66 -1.62 0.38; Hf -2.10 -0.33 -1.25; N 2.12 1.16 0.61; Hf 0.95 2.17 -0.98; Hf -0.19 -2.09 1.53; N 0.68 -0.30 2.59; Hf 0.21 1.74 2.16; Hf 2.86 -0.48 -0.87; N 1.84 0.56 -2.38; N 0.15 3.40 0.53; N -1.38 0.57 -3.11; Hf 2.74 -0.35 2.14"}, "moving_most_across_the_top": "the guest", "at_the_end": {"neighbours": {"Hf": {"count": 7, "shortest_Å": 2.56, "mean_Å": 2.9}, "N": {"count": 4, "shortest_Å": 2.18, "mean_Å": 2.29}}, "charge_e": -0.46, "volume_Å³": 20.4, "moment_μB": 0.0}, "jump_Å": 1.9, "neighbours_left_behind": 5, "other_atoms_that_moved_over_1_Å": [], "band": [[0.0, 0.0], [0.1, 0.0], [0.3, 0.77], [0.3, 0.73], [0.3, 0.62], [0.5, 0.79], [0.9, 0.89], [1.2, 1.08], [1.5, 1.28], [1.9, 1.04]], "other_bands'_tops_eV": ["1.42", "1.45", "1.98", "2.87", "1.70 (unfinished)", "1.98 (unfinished)", "2.35 (unfinished)"], "moved_with_spin": false, "rise_in_the_cell's_pressure_from_start_to_top_GPa": 0.42}}, {"cell": 2, "barrier_eV": {"PBEsol": 0.37, "RPBE": 0.39}, "end_over_start_eV": {"PBEsol": -0.03, "RPBE": 0.14}, "log10_of_the_hop's_rate_per_s": {"100 °C": {"r²SCAN": 8.7, "PBEsol": 7.9, "RPBE": 7.6, "spread": 1.1}, "400 °C": {"r²SCAN": 10.8, "PBEsol": 10.4, "RPBE": 10.2, "spread": 0.6}}, "in_r²SCAN": {"start's_distance_from_the_void_Å": 2.2, "at_the_start": {"neighbours": {"Hf": {"count": 6, "shortest_Å": 2.56, "mean_Å": 2.86}, "N": {"count": 3, "shortest_Å": 2.16, "mean_Å": 2.26}}, "charge_e": -0.56, "volume_Å³": 22.3, "moment_μB": 0.0}, "host_atoms_displaced_over_1_Å_at_the_start": {}, "rise_in_the_cell's_pressure_on_insertion_GPa": 0.97, "estimated_change_at_a_relaxed_volume_eV": {"solution_energy": -0.03, "barrier": 0.01}, "at_the_top": {"neighbours": {"Hf": {"count": 6, "shortest_Å": 2.53, "mean_Å": 2.77}, "N": {"count": 2, "shortest_Å": 2.25, "mean_Å": 2.25}}, "charge_e": -0.85, "volume_Å³": 22.8, "moment_μB": 0.2, "cell's_moment_μB": 0.8, "atoms_near": "N 1.58 1.60 0.15; N -0.45 0.72 2.08; Hf 1.67 0.00 1.91; Hf -0.87 -1.93 -1.54; N -0.63 -2.54 0.49; Hf -1.63 -1.29 1.77; Hf -0.32 2.56 1.03; Hf 2.42 0.33 -1.34; Hf -2.97 0.91 -0.66; N -2.47 -0.60 -2.03; N -1.95 2.69 -0.30; N -3.36 -0.28 0.93; N 0.05 -1.16 -3.40"}, "moving_most_across_the_top": "the guest", "at_the_end": {"neighbours": {"Hf": {"count": 6, "shortest_Å": 2.61, "mean_Å": 2.93}, "N": {"count": 2, "shortest_Å": 2.1, "mean_Å": 2.15}, "Si": {"count": 1, "shortest_Å": 2.94, "mean_Å": 2.94}}, "charge_e": -0.49, "volume_Å³": 20.9, "moment_μB": 0.0}, "jump_Å": 2.11, "neighbours_left_behind": 4, "other_atoms_that_moved_over_1_Å": [], "band": [[0.0, 0.0], [0.1, 0.01], [0.3, 0.36], [0.6, 0.14], [1.3, 0.33], [1.9, 0.2], [2.1, 0.09]], "other_bands'_tops_eV": ["0.36", "0.87", "0.64 (unfinished)", "1.26 (unfinished)", "1.55 (unfinished)"], "moved_with_spin": false, "rise_in_the_cell's_pressure_from_start_to_top_GPa": -0.12}}, {"cell": 3, "solution_energy_eV": {"PBEsol": -0.34, "RPBE": -0.3}, "barrier_eV": {"PBEsol": 1.43, "RPBE": 1.25}, "top_over_the_element_eV": {"PBEsol": 1.09, "RPBE": 0.95}, "end_over_start_eV": {"PBEsol": 1.29, "RPBE": 1.14}, "log10_of_the_hop's_rate_per_s": {"100 °C": {"r²SCAN": -6.7, "PBEsol": -6.4, "RPBE": -4.0, "spread": 2.7}, "400 °C": {"r²SCAN": 2.3, "PBEsol": 2.4, "RPBE": 3.8, "spread": 1.5}}, "in_r²SCAN": {"start's_distance_from_the_void_Å": 0.4, "at_the_start": {"neighbours": {"Hf": {"count": 7, "shortest_Å": 2.66, "mean_Å": 3.03}, "N": {"count": 2, "shortest_Å": 2.23, "mean_Å": 2.31}, "Si": {"count": 2, "shortest_Å": 2.45, "mean_Å": 2.49}}, "charge_e": -0.66, "volume_Å³": 18.5, "moment_μB": 0.0, "atoms_near": "N 1.19 -1.54 1.10; N -2.28 -0.28 0.61; Si 2.15 0.44 -1.09; Si -0.55 1.73 -1.76; Hf 0.69 2.55 0.36; N 1.47 -0.88 -2.11; Hf -1.38 0.14 2.43; N -0.40 -2.65 -1.29; Hf 1.75 -2.36 -0.66; Hf 2.54 0.10 1.63; Hf -2.23 -2.11 -0.26; N -0.36 2.06 2.41; Hf -0.71 -1.27 -2.91; Hf -3.15 1.03 -0.81; N -0.81 0.94 -3.29; N -2.70 -0.65 -2.23"}, "host_atoms_displaced_over_1_Å_at_the_start": {"Si": 1}, "rise_in_the_cell's_pressure_on_insertion_GPa": 0.79, "estimated_change_at_a_relaxed_volume_eV": {"solution_energy": -0.02, "barrier": -0.05}, "at_the_top": {"neighbours": {"Hf": {"count": 6, "shortest_Å": 2.47, "mean_Å": 3.12}, "N": {"count": 1, "shortest_Å": 2.02, "mean_Å": 2.02}, "Si": {"count": 2, "shortest_Å": 2.34, "mean_Å": 2.35}}, "charge_e": -0.84, "volume_Å³": 21.0, "moment_μB": 0.0}, "moving_most_across_the_top": "the guest", "at_the_end": {"neighbours": {"Hf": {"count": 6, "shortest_Å": 2.64, "mean_Å": 3.05}, "N": {"count": 2, "shortest_Å": 2.01, "mean_Å": 2.16}, "Si": {"count": 2, "shortest_Å": 2.3, "mean_Å": 2.32}}, "charge_e": -0.81, "volume_Å³": 20.2, "moment_μB": 0.0}, "jump_Å": 2.35, "neighbours_left_behind": 6, "other_atoms_that_moved_over_1_Å": ["Si 1.0"], "band": [[0.0, 0.0], [0.0, 0.3], [0.1, 0.28], [0.2, 0.18], [0.2, 0.23], [0.3, 0.49], [0.7, 0.9], [1.2, 1.06], [1.7, 1.16], [2.0, 1.35], [2.4, 1.2]], "other_bands'_tops_eV": ["1.35", "1.39", "1.39", "4.10 (unfinished)"], "moved_with_spin": false, "rise_in_the_cell's_pressure_from_start_to_top_GPa": 0.75}}, {"cell": 3, "solution_energy_eV": {"r²SCAN": -1.34, "PBEsol": -1.49, "RPBE": -1.02}, "barrier_eV": {"r²SCAN": 3.12, "PBEsol": 3.11, "RPBE": 2.68}, "top_over_the_element_eV": {"r²SCAN": 1.78, "PBEsol": 1.62, "RPBE": 1.66}, "end_over_start_eV": {"r²SCAN": 2.71, "PBEsol": 2.71, "RPBE": 2.31}, "log10_of_the_hop's_rate_per_s": {"100 °C": {"r²SCAN": -29.3, "PBEsol": -29.2, "RPBE": -23.3, "spread": 6.0}, "400 °C": {"r²SCAN": -10.2, "PBEsol": -10.2, "RPBE": -6.9, "spread": 3.3}}, "in_r²SCAN": {"start's_distance_from_the_void_Å": 1.7, "at_the_start": {"neighbours": {"Hf": {"count": 6, "shortest_Å": 2.68, "mean_Å": 3.05}, "N": {"count": 1, "shortest_Å": 2.22, "mean_Å": 2.22}, "Si": {"count": 2, "shortest_Å": 2.36, "mean_Å": 2.38}}, "charge_e": -1.15, "volume_Å³": 21.9, "moment_μB": 0.0, "atoms_near": "N 1.13 -1.64 -0.97; Si -2.27 0.36 0.54; Si 1.72 1.46 -0.85; Hf -0.15 -0.61 2.60; Hf -0.89 1.40 -2.11; Hf -0.70 2.46 1.12; N -2.52 1.70 -0.56; N -0.11 -2.70 1.74; Hf 1.77 -0.58 -2.62; Si 2.80 -1.92 -0.49; Hf 0.25 -3.41 -0.24; Hf -2.27 -2.34 1.21; N 2.08 -0.84 2.72; N -3.45 -0.89 0.20"}, "host_atoms_displaced_over_1_Å_at_the_start": {"N": 1, "Si": 1}, "rise_in_the_cell's_pressure_on_insertion_GPa": 0.04, "estimated_change_at_a_relaxed_volume_eV": {"solution_energy": 0.0, "barrier": -0.11}, "at_the_top": {"neighbours": {"Hf": {"count": 5, "shortest_Å": 2.52, "mean_Å": 2.98}, "N": {"count": 1, "shortest_Å": 2.21, "mean_Å": 2.21}, "Si": {"count": 3, "shortest_Å": 2.22, "mean_Å": 2.45}}, "charge_e": null, "moment_μB": 0.0}, "moving_most_across_the_top": "the guest", "at_the_end": {"neighbours": {"Hf": {"count": 7, "shortest_Å": 2.51, "mean_Å": 3.06}, "N": {"count": 2, "shortest_Å": 2.26, "mean_Å": 2.36}, "Si": {"count": 2, "shortest_Å": 2.37, "mean_Å": 2.37}}, "charge_e": -0.9, "volume_Å³": 18.5, "moment_μB": 0.0}, "jump_Å": 3.73, "neighbours_left_behind": 7, "other_atoms_that_moved_over_1_Å": ["Hf 1.0"], "band": [[0.0, 0.0], [0.1, 0.22], [0.6, 1.68], [1.3, 2.3], [1.8, 2.42], [2.2, 2.63], [2.4, 2.9], [2.6, 3.04], [3.1, 3.21], [3.5, 2.98], [3.7, 2.78]], "other_bands'_tops_eV": ["3.45", "3.45", "3.70 (unfinished)", "3.78 (unfinished)", "3.79 (unfinished)", "4.31 (unfinished)"], "moved_with_spin": false, "rise_in_the_cell's_pressure_from_start_to_top_GPa": 1.94}}], "run_times": ["a search for paths on the learned potential PET-MAD-S 1.6 (113 atoms): 4,747 s on 16 vCPUs (AMD EPYC).", "r²SCAN relaxations and elastic bands in our DFT code, for a guest in a void, 15 runs (113 atoms): 37 to 145 s each on one H200.", "searches for saddles and their ends with a learned potential, and not DFT, 8 runs (113 atoms): 69 to 141 s each on one shared H100.", "searches for lower electronic states, and single points in r²SCAN, PBEsol and RPBE, in our DFT code, 4 runs (113 atoms): 123 to 151 s each on one H200.", "r²SCAN relaxations and elastic bands in our DFT code, for a guest in a void, 5 runs (113 atoms): 31 to 89 s each on one H100.", "a search for paths on the learned potential PET-MAD-S 1.6, 3 runs (113 atoms): 1,495 to 2,818 s each on 4 vCPUs (AMD EPYC, Intel Xeon).", "searches for lower electronic states, and single points in r²SCAN, PBEsol and RPBE, in our DFT code, 5 runs (112 to 113 atoms): 42 to 119 s each on one H100.", "r²SCAN relaxation of an element's crystal in our DFT code (1 atoms): 9 s on 8 vCPUs (AMD EPYC).", "PBEsol relaxation of an element's crystal in our DFT code (1 atoms): 7 s on 8 vCPUs (AMD EPYC).", "RPBE relaxation of an element's crystal in our DFT code (1 atoms): 9 s on 8 vCPUs (AMD EPYC)."]}